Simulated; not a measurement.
{"material": "amorphous Ge₃₁Si₂₂Te₃₀Se₁₇", "nominal_atomic_percent": {"Ge": 31.0, "Se": 17.0, "Si": 22.0, "Te": 30.0}, "how_its_cells_were_made": "A learned potential (a NEP) cooled 6 melts of about 100 atoms (starting temperature 1200 K) at 0.7 K/ps, under 0.3 GPa, and another, PET-MAD, annealed them. VASP, in r²SCAN+rVV10 without spin, then relaxed each glass's atoms and volume at 0 K. The melts were cooled under a load, which was chosen to bring six trial glasses near their measured densities. So fast a quench leaves more disorder than a real glass has, and the composition may really crystallise or unmix.", "cell": "Number 2 of 6. One cell's values scatter about the glass's.", "atoms_in_the_cell": {"Ge": 31, "Se": 17, "Si": 22, "Te": 30}, "structure": {"method": "A learned potential's quench, last relaxed in r²SCAN+rVV10 by our DFT code.", "cubic_cell_side_angstrom": 14.369, "positions_angstrom": {"Ge": [[4.06, 11.46, 9.57], [5.48, 3.17, 9.35], [4.06, 8.08, 2.13], [13.56, 2.28, 9.73], [3.27, 13.42, 10.95], [14.0, 10.42, 2.64], [13.45, 8.94, 5.78], [9.39, 6.99, 4.49], [8.37, 4.39, 3.05], [8.64, 0.99, 5.15], [5.05, 12.01, 7.4], [1.13, 12.14, 5.83], [1.11, 9.95, 6.93], [2.52, 6.36, 6.78], [3.06, 8.74, 6.01], [0.16, 5.85, 7.81], [13.71, 14.35, 8.69], [4.03, 4.66, 5.64], [11.11, 10.04, 13.11], [5.54, 10.66, 13.27], [10.57, 10.12, 1.27], [6.18, 12.3, 5.0], [6.45, 13.98, 8.02], [1.52, 2.73, 10.61], [6.43, 1.3, 6.2], [3.25, 9.8, 3.73], [1.8, 10.48, 9.25], [2.2, 2.74, 7.25], [8.27, 7.38, 0.61], [2.11, 0.93, 12.23], [3.21, 13.33, 6.41]], "Se": [[14.35, 8.23, 3.61], [8.6, 1.46, 10.56], [9.53, 7.91, 12.73], [11.13, 2.41, 12.86], [6.83, 4.83, 10.49], [5.9, 13.76, 11.46], [8.45, 12.74, 8.33], [10.5, 4.1, 9.62], [5.33, 10.9, 3.25], [11.77, 12.04, 6.93], [14.18, 0.92, 14.28], [8.96, 7.53, 8.98], [10.88, 0.0, 1.37], [12.98, 0.45, 4.57], [8.19, 10.35, 1.67], [2.85, 0.56, 8.15], [9.72, 2.41, 3.59]], "Si": [[12.09, 1.72, 0.44], [11.27, 6.37, 12.65], [10.79, 4.42, 13.95], [1.54, 11.53, 3.56], [11.81, 11.23, 3.09], [6.48, 1.04, 9.94], [14.1, 5.9, 10.24], [3.18, 3.85, 9.26], [11.64, 10.46, 5.29], [5.14, 14.34, 13.59], [13.96, 8.07, 11.14], [8.57, 5.26, 9.05], [7.56, 11.7, 14.3], [13.5, 13.39, 6.35], [11.77, 5.83, 10.39], [9.68, 0.15, 8.99], [14.28, 13.41, 1.22], [5.8, 3.5, 6.96], [12.48, 13.46, 2.74], [12.53, 7.0, 6.91], [11.26, 7.49, 8.86], [4.86, 5.24, 3.47]], "Te": [[10.39, 1.52, 7.02], [8.35, 4.57, 0.19], [4.07, 2.17, 13.61], [0.51, 12.51, 10.34], [5.34, 9.22, 7.1], [1.87, 9.06, 11.41], [13.33, 7.56, 13.56], [12.34, 9.57, 9.86], [4.65, 8.3, 13.99], [12.25, 3.99, 1.59], [5.76, 9.89, 10.77], [7.91, 4.79, 6.63], [3.69, 6.34, 9.11], [6.88, 13.97, 0.94], [6.23, 7.35, 3.45], [6.01, 3.14, 2.79], [11.49, 5.41, 5.33], [2.14, 13.64, 2.35], [2.79, 5.8, 2.14], [2.45, 2.83, 4.65], [8.6, 12.94, 4.15], [0.9, 4.74, 12.15], [10.65, 7.56, 2.07], [3.46, 12.32, 13.48], [11.64, 13.59, 10.21], [14.19, 11.11, 0.07], [13.96, 3.29, 7.25], [9.25, 11.91, 12.51], [9.52, 9.35, 5.91], [4.72, 0.18, 4.54]]}}, "density": {"method": "The volume that VASP's r²SCAN+rVV10 gave after the learned potential's quench.", "known_error": "It was about 4% under the measured density in 32 chalcogenide glasses and films.", "g_per_cm3": 4.5}, "thermal_conductivity": {"method": "Calculated by the harmonic theory of Allen and Feldman, in r²SCAN+rVV10 without spin, by our plane-wave PAW DFT code. That relaxed the cell's atoms again at its volume, to 0.003 eV/Å, and found its force constants by perturbation theory, at 300 eV and Γ. They were interpolated to 4×4×4 wavevectors, with the long-ranged forces of the Born charges. A mode's diffusivity sums its couplings to the others by the heat flux, and we gave that sum's delta function a Gaussian's standard deviation of 0.45 meV, which is four spacings of the lower half of the modes. The modes have Bose–Einstein statistics, and the structure is frozen at every temperature. Anharmonicity, the long free paths of sound waves, any electrons' heat and a film's interfaces are left out.", "known_error": "It usually reads low, and it failed its check on changes. For about 35 chalcogenide glasses and films at room temperature, it gave a median of about 0.75 of the measured value, and 0.6 to 1.15 for eight in ten. Most bulk selenides read about 0.7, as did Ge₂Sb₂Te₅, the best-measured film, while one laboratory's films and two Te-rich glasses mostly read high. It followed the changes among bulk Ge–Ga–Se glasses, but among like tellurides it did worse than assuming none. Other temperatures are unchecked, and many such glasses soften or crystallise below 600 K.", "at_300_k_w_per_m_k": 0.154, "along_x_y_and_z_at_300_k_w_per_m_k": [0.16, 0.167, 0.137], "by_temperature_w_per_m_k": {"100 K": 0.137, "150 K": 0.147, "200 K": 0.151, "250 K": 0.153, "300 K": 0.154, "400 K": 0.156, "500 K": 0.156, "600 K": 0.157}}, "dielectric_response": {"method": "Perturbation theory in r²SCAN+rVV10 by our DFT code, on one shifted k-point, with the ions' part from the harmonic modes at Γ. One soft mode can dominate that part in a cell.", "known_error": "These weren't checked against measurements, and defect levels in a quenched cell's gap can inflate them. In 99 chalcogenide cells the electronic constant was a median 6% above that of a method in VASP, and the static one 9%. In this cell, the program warned that the k-points may be too few for this response.", "electronic_dielectric_constant": 11.4, "static_dielectric_constant": 14.7, "mean_born_charges_e": {"Ge": 1.17, "Se": -1.63, "Si": 1.4, "Te": -1.32}}, "run_times": ["r²SCAN+rVV10 relaxation, perturbation theory with a field and Allen–Feldman sums in our DFT code (100 atoms): 957 s on 16 vCPUs (AMD EPYC)."]}